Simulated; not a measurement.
{"step": "TiCpCl3* → TiCpCl2* + Cl*", "abbreviations": {"Cp": "cyclopentadienyl, C5H5"}, "face": "Al₃Ti(110)", "about": "Part of a network of reactions for the thermal atomic layer deposition of Al3Ti on itself. The slab was cut from the crystal at rev-vdW-DF2's lattice (a = 3.833, c = 8.610 Å), and is 8.1 Å thick, with its lowest 57% of atoms held and Al outermost. In rev-vdW-DF2 it had the lowest surface energy of 23 endings of 9 low-index faces that aren't polar, each in its smallest cell, at chemical potentials midway between those of the film's equilibria with its two neighbouring solids. In rev-vdW-DF2's tests of this slab with Cl, CO and an adatom, a finer k-mesh than the energies' moved an energy of adsorption by up to 0.03 eV (1.9%), a wider cell (where the site was the same) by 0.007 eV (0.5%), and more held layers by 0.07 eV (4.5%), where the percentages are of those energies' mean size.", "method": "Plane-wave PAW DFT in our DFT code. rev-vdW-DF2 made the structures and vibrations, from starts that learned potentials proposed, and r²SCAN+rVV10, optB88-vdW and RPBE are single points on those structures. optB88-vdW is close kin to rev-vdW-DF2, so their agreement shows little, and RPBE has no dispersion, so it binds large fragments too weakly. A star marks what is adsorbed. Each fragment is alone in its cell on a clean face, where a film that grows is crowded and rough. Energies are electronic, with no zero-point energy unless they say so. The slab is Al66Ti18, with its lowest 48 atoms held, in a cell of 1.40 nm² by 27.5 Å, with a dipole correction. Its k-mesh is 2×2 shifted for structures and 3×3 shifted for energies, which are extrapolated from a Gaussian smearing of 0.2 eV. Each energy had a search for lower electronic states. rev-vdW-DF2's also tested for a magnet, and the other methods have spin only where it found one. Wavenumbers are with the slab held still, so by the reduced mass the stretch of a bond to one of its atoms is too low, by up to about half where that atom is much the lighter. Reactants and products are each at their lowest found, and apart, from runs that aren't among those timed here. For a metal complex that any cycle doses, a whole silane, H2, O2, O3 and N2O, that is only among the forms in which it lands from the gas. Free molecules and solids were relaxed in rev-vdW-DF2 too, in cells and meshes of their own, and each method has one cutoff for them and the slab. Atoms count as bonded within 1.22 times the sum of their covalent radii plus 0.1 Å, and hollows of different stacking aren't told apart.", "search": "The learned potential PET-MAD began 18 scans and 40 guesses with the bonds half made, and refined the lowest, which it also tried at 24 other places. Another learned potential climbed from 32 copies of the lowest tops. DFT tried 4 of the lowest paths, and a lower one may exist. Moves between sites and conformers are taken to be faster than the step. One calculator jumped between all these structures, which is the likely cause of any warning on its trajectory's energy.", "known_errors": ["Against 15 barriers of small molecules on Ru, Rh, Ir and NiAl, derived from measurements (three are those of functionals that match molecular beams, one of them RPBE), the mean absolute error was 0.41 eV (46% of the mean size) in rev-vdW-DF2, 0.50 (55%) in r²SCAN+rVV10, 0.35 (39%) in optB88-vdW and 0.16 (18%) in RPBE. On average rev-vdW-DF2 put the 7 from the gas 0.56 eV (77%) too low, the 5 splittings on the surface 0.29 eV (31%) too low and the 3 recombinations 0.28 eV (22%) too high. In rev-vdW-DF2, 29 differences between them of over 0.2 eV (0.87 on average) were 58% off, and 86% had the right sign. So rev-vdW-DF2 missed our pass mark (0.2 eV and 25%, with differences under 50% off and 85% right in sign). RPBE met it. Trends between faces are barely tested. No measured case had a halogen, a precursor or a large ligand, or was on Mo or a silicide.", "In all 26 whole reactions that were checked against tabulated enthalpies (of metal halides, carbonyls and RuO₄), all four methods put the way from the gaseous precursor to the film too far uphill, by a mean 1.6 to 1.9 eV a molecule (47% to 57% of the mean size). Their spread doesn't show this error, and how it's shared among the steps is unknown.", "A random 162 steps were searched again on PET-MAD alone, about three times as hard and from another seed. In rev-vdW-DF2 its top was over 0.1 eV lower (about 14% of a typical barrier) in 24, and that much higher in 11. Only 10 of the lower ones were converged saddles that lead to the products, and those were at most 0.5 eV lower.", "As a test of the program alone, VASP made r²SCAN+rVV10 single points on the same structures for 1099 steps of smaller fragments without spin. Its barriers differed from our DFT code's by a mean 0.004 eV (0.6% of their mean size), and by at most 0.03."], "outcome": "The top is a saddle that was converged on DFT's forces, with a negative curvature along its mode. DFT relaxations from its two sides gave the structures before and after it. Those could stop at 0.05 eV/Å, so either may be a shelf and no true minimum.", "top_above_the_reactants_eV": {"r²SCAN+rVV10": 0.4, "RPBE": 0.58}, "top_above_the_free_molecule_eV": {"r²SCAN+rVV10": -0.72, "optB88-vdW": -0.78, "RPBE": 0.47, "signs": "differ, but only by RPBE's"}, "reaction_energy_eV": {"rev-vdW-DF2": -0.87, "r²SCAN+rVV10": -0.87, "optB88-vdW": -0.75, "RPBE": -0.43, "range": "0.44 eV, 60% of their mean size (0.12 eV without RPBE)", "signs": "agree"}, "rates": {"about": "By transition-state theory, at kT/h over the highest in free energy of the top and the two sides, with no tunnelling, diffusion or count of equivalent paths. Where two fragments meet, a constant is per site, and is to be multiplied by both coverages. The adsorbate's atoms vibrate harmonically on a rigid slab, with imaginary modes and those under 50 cm⁻¹ raised to that, which understates the entropy of what is loosely bound.", "°C": [200, 300, 400], "forward": {"rev-vdW-DF2_zero_point_change_to_the_top_eV": 0.0, "rev-vdW-DF2_prefactor_over_the_top_at_300_°C_per_s": "1.2e+12", "log10_rate_constant_per_s": {"rev-vdW-DF2": [9.0, 9.5, 9.9], "r²SCAN+rVV10": [7.8, 8.6, 9.1], "optB88-vdW": [9.0, 9.5, 9.9], "RPBE": [5.9, 7.0, 7.8], "range": [3.1, 2.5, 2.1], "range_without_RPBE": [1.2, 0.9, 0.8]}}, "backward": {"rev-vdW-DF2_zero_point_change_to_the_top_eV": 0.0, "rev-vdW-DF2_prefactor_over_the_top_at_300_°C_per_s": "8.8e+12", "log10_rate_constant_per_s": {"rev-vdW-DF2": [0.5, 2.7, 4.2], "r²SCAN+rVV10": [-0.6, 1.7, 3.4], "optB88-vdW": [1.8, 3.7, 5.1], "RPBE": [2.1, 4.0, 5.3], "range": [2.7, 2.3, 1.9], "range_without_RPBE": [2.4, 2.0, 1.7]}}, "from_the_gas": {"about": "Of an ideal gas that is trapped at every collision, and then either leaves or takes this step, on 15 sites a nm².", "collisions_per_site_and_s_at_10_Pa": [5500.0, 5000.0, 4600.0], "log10_chance_per_collision": {"rev-vdW-DF2": [0.0, -0.2, -0.5], "r²SCAN+rVV10": [0.0, 0.0, -0.1], "optB88-vdW": [0.0, 0.0, -0.1], "RPBE": [-10.4, -9.3, -8.6], "range": [10.4, 9.3, 8.5], "range_without_RPBE": [0.0, 0.2, 0.4]}}}, "in_rev-vdW-DF2": {"apart": {"TiCpCl3*": "Cl to 1 Al (×2)", "TiCpCl2*": "Ti to 4 Al and 1 Ti; Cl to 1 Al (×2)", "Cl*": "Cl to 2 Al"}, "along_the_path": {"before": {"eV_against_the_top_on_the_structures_mesh": -0.1, "parting_Ti1–Cl13_Å": 2.51, "bonded": "Ti to 1 Al; Cl to 1 Al (×2)"}, "top": {"eV_against_the_top_on_the_structures_mesh": 0.0, "parting_Ti1–Cl13_Å": 3.1, "bonded": "Ti to 1 Al; Cl to 1 Al (×2)"}, "after": {"eV_against_the_top_on_the_structures_mesh": -0.43, "parting_Ti1–Cl13_Å": 4.93, "bonded": "Ti to 2 Al; Cl to 1 Al; Cl to 2 Al"}}, "at_the_top": {"bonds_to_the_slab_Å": {"Ti1–Al(s)": [2.83], "Cl12–Al(s)": [2.38], "Cl13–Al(s)": [2.23]}, "own_bonds_Å": {"Ti1–C2": 2.36, "Ti1–C4": 2.33, "C2–C4": 1.43, "Ti1–C6": 2.34, "C4–C6": 1.42, "Ti1–C8": 2.38, "C6–C8": 1.42, "Ti1–C10": 2.39, "C2–C10": 1.42, "C8–C10": 1.42, "Ti1–Cl12": 2.42, "Ti1–Cl14": 2.25}, "bader_charge_e": -1.0, "bader_charges_e": {"Ti1": 1.54, "C2": -0.15, "C4": -0.14, "C6": -0.14, "C8": -0.12, "C10": -0.14, "Cl12": -0.76, "Cl13": -0.81, "Cl14": -0.59}, "work_function_eV": {"clean": 4.3, "with_it": 4.33}, "moment_of_the_cell_μB": 0.35, "largest_move_of_a_slab_atom_Å": 0.16, "wavenumbers_cm-1": "79i 31 34 41 51 63 69 112 123 136 153 197 235 264 272 310 338 417 589 591 791 808 820 827 831 891 904 1005 1011 1052 1060 1128 1249 1356 1366 1424 1430 3109 3119 3142 3160 3169", "structure_Å": "Ti1 0.00 0.00 2.81; C2 -0.87 -2.17 3.10; H3 -1.58 -2.57 2.37; C4 -1.20 -1.39 4.25; H5 -2.19 -1.08 4.54; C6 0.01 -1.05 4.90; H7 0.10 -0.42 5.79; C8 1.08 -1.62 4.17; H9 2.14 -1.52 4.40; C10 0.54 -2.32 3.06; H11 1.10 -2.83 2.28; Cl12 2.33 0.51 2.38; Cl13 -3.06 0.23 2.34; Cl14 -0.42 2.09 3.53; Al(s) -0.39 -0.30 0.02; Al(s) 2.32 -0.20 0.11; Al(s) -3.11 -0.24 0.15"}}, "notes": ["TiCpCl3* is taken as it lands from the gas, with no full bond from its Ti to the slab. A form with one may be much lower, and may be the one in which it lands on another face."], "doubts": ["Some of these results are doubtful; see the notes after them."], "notes_on_the_results": {"doubts": ["TiCpCl3* has a moment in r²SCAN+rVV10 that differs from rev-vdW-DF2's by over 2 μB, so that energy may include the slab's own magnetism.", "TiCpCl2* has a moment in r²SCAN+rVV10 that differs from rev-vdW-DF2's by over 2 μB, so that energy may include the slab's own magnetism.", "The top has a moment in r²SCAN+rVV10 that differs from rev-vdW-DF2's by over 2 μB, so that energy may include the slab's own magnetism."]}, "run_times": ["a search for a fragment's poses with the learned potential PET-MAD (98 atoms): 446 s on 16 vCPUs (AMD EPYC).", "a search for a step's saddles with the learned potential PET-MAD (98 atoms): 3,173 s on 16 vCPUs (Intel Xeon).", "rev-vdW-DF2 search for a saddle and its ends in our DFT code, with the learned potential PET-MAD choosing the steps, 2 runs (98 atoms): 631 to 3,602 s each on 16 vCPUs (AMD EPYC, Intel Xeon).", "rev-vdW-DF2 relaxation of a slab in our DFT code (84 atoms): 22 s on 16 vCPUs (AMD EPYC).", "rev-vdW-DF2 single point on a slab in our DFT code, with a search for lower electronic states, 3 runs (84 to 98 atoms): 15 to 497 s each on 16 vCPUs (AMD EPYC, Intel Xeon).", "r²SCAN+rVV10 single point on a slab in our DFT code, with a search for lower electronic states, 2 runs (84 to 98 atoms): 85 to 1,614 s each on 16 vCPUs (AMD EPYC, Intel Xeon).", "optB88-vdW single point on a slab in our DFT code, with a search for lower electronic states, 2 runs (84 to 98 atoms): 29 to 555 s each on 16 vCPUs (AMD EPYC, Intel Xeon).", "RPBE single point on a slab in our DFT code, with a search for lower electronic states, 2 runs (84 to 98 atoms): 21 to 301 s each on 16 vCPUs (AMD EPYC, Intel Xeon).", "searches for saddles and their ends with a learned potential, and not DFT (98 atoms): 9 s on one shared H100.", "rev-vdW-DF2 force constants of an adsorbate by finite differences in our DFT code, 3 runs (98 atoms): 704 to 971 s each on 16 vCPUs (AMD EPYC, Intel Xeon)."]}